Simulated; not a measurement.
{"formula": "C12H9InO6", "space_group": "Pmc2_1", "property": "band gap", "method": {"name": "HSE06, without phonons or spin–orbit coupling, but for the values that name the coupling", "program": "dft", "known_error": "In our tests on 150 semiconductors to which it gave 1 to 4 eV, HSE06 missed the measured gap by 0.3 eV on average, and was up to about 1 eV too narrow in ionic ones."}, "notes": ["Coordinates of k are in the reciprocal axes of the conventional cell."], "caution": "The crystal's structure or ground state is in some doubt; see the notes after the results.", "values": {"band_gap_eV": 3.2, "gap_type": "direct", "valence_top_at": "zone-boundary point k = (0.5, 0, 0)", "conduction_bottom_at": "zone-boundary point k = (0.5, 0, 0)", "least_direct_gap_eV": 3.2, "band_gap_with_spin_orbit_eV": 3.2}, "structure": {"cell": {"a": 12.344, "b": 6.898, "c": 6.262}, "sites": [["In", "2a", 0, 0.1541, -0.0048], ["H", "2a", 0, 0.2246, 0.4117], ["H", "4c", 0.0619, 0.461, 0.6204], ["H", "4c", 0.2279, 0.3156, 0.4267], ["H", "4c", 0.3978, 0.1286, 0.9865], ["H", "4c", 0.4006, 0.3761, 0.2403], ["C", "2b", 0.5, 0.2146, 0.7207], ["C", "2b", 0.5, 0.2879, 0.5066], ["C", "4c", 0.1984, 0.205, 0.831], ["C", "4c", 0.3038, 0.2249, 0.721], ["C", "4c", 0.3043, 0.2922, 0.5075], ["C", "4c", 0.3997, 0.1832, 0.824], ["C", "4c", 0.4002, 0.323, 0.4033], ["O", "2a", 0, 0.1084, 0.3265], ["O", "2a", 0, 0.4713, 0.0546], ["O", "4c", 0.1127, 0.2535, 0.7286], ["O", "4c", 0.1896, 0.1451, 0.0199]], "relaxed_in": "r²SCAN+rVV10", "starting_structure": "a measured one from the Crystallography Open Database"}, "ground_state": {"method": "r²SCAN+rVV10", "program": "dft", "energy_above_hull_meV_per_atom": 156, "band_gap_eV": 2.56, "magnetic_order": "none"}, "notes_on_the_results": {"notes": ["The valence bands are as high at Γ, to within 0.01 eV.", "Spin–orbit coupling doesn't change the gap in r²SCAN on this structure, and so is taken not to change HSE06's.", "The remaining notes are on the crystal's structure and ground state.", "The crystal's relaxation moved far from the starting structure.", "Its cell's b ends 7% shorter than in the measured structure from which it began. The calculation leaves out thermal and zero-point expansion."]}, "run_times": {"this_property": ["HSE06 single point with band energies (56 atoms, 18 k-points, bands at 6 k-points): 65 s on 16 vCPUs (AMD EPYC).", "r²SCAN single point (56 atoms, 18 k-points): 24 s on 4 vCPUs (AMD EPYC).", "r²SCAN single point (56 atoms, 72 k-points): 24 s on 16 vCPUs (AMD EPYC).", "r²SCAN single point with band energies, 2 runs (56 atoms, 18 k-points): 18 s (bands at 17 k-points) and 41 s (bands at 58 k-points) on 16 vCPUs (AMD EPYC).", "r²SCAN+SOC single point with band energies (56 atoms, 18 k-points, with a search for the band edges over many further k-points): 2.4 min on 16 vCPUs (AMD EPYC).", "Together these used 79 vCPU-minutes.", "Of these, the runs added for a study of the band edges with spin–orbit coupling (methods run: r²SCAN, r²SCAN+SOC) used 62 vCPU-minutes.", "A calculation may also rest on runs that weren't added for it."]}}